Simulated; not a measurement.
{"formula": "KOsCl6", "space_group": "C2/c", "property": "band gap", "method": {"name": "HSE06, without phonons or spin–orbit coupling", "program": "dft", "known_error": "In our one test on a magnet of a 4d or 5d metal HSE06's gap was about 2 eV wider than the measured one, and in 44 magnetic insulators of 3d metals it missed by 0.7 eV on average."}, "notes": ["Whether the gap is direct is judged in the zone of the magnetic cell, which is twice as large as the crystal's primitive cell and folds its bands.", "Spin–orbit coupling, which is left out, may change this gap.", "The remaining notes are on the crystal's structure and ground state.", "The magnetic orders were compared without spin–orbit coupling, which is strong on Os, and can change which is lowest.", "r²SCAN+rVV10 can choose the wrong magnetic order, or give one to a crystal that really has none."], "caution": "The crystal's structure or ground state is in some doubt; see the notes after the results.", "structure": {"cell": {"a": 9.671, "b": 8.374, "c": 10.647, "beta": 94.34}, "sites": [["K", "4e", 0, 0.5119, 0.25], ["Os", "4c", 0.25, 0.25, 0], ["Cl", "8f", 0.0286, 0.1813, 0.9262], ["Cl", "8f", 0.1875, 0.5164, 0.0091], ["Cl", "8f", 0.1931, 0.2097, 0.2053]], "relaxed_in": "r²SCAN+rVV10", "starting_structure": "a calculated one from the Alexandria database"}, "values": {"band_gap_eV": 2.21, "gap_type": "direct", "least_direct_gap_eV": 2.21, "band_gap_with_spin_orbit_eV": null}, "ground_state": {"method": "r²SCAN+rVV10", "program": "dft", "energy_above_hull_meV_per_atom": 11, "band_gap_eV": 1.19, "band_gap_with_spin_orbit_eV": 1.0, "magnetic_order": "antiferromagnetic"}, "notes_on_the_results": {"notes": ["HSE06 with spin–orbit coupling isn't set up here for magnets. The change that the coupling makes in r²SCAN+rVV10 would leave a gap of 2.02 eV, but what it does to this partly filled shell there needn't hold in HSE06.", "The remaining notes are on the crystal's structure and ground state.", "The crystal lies 11 meV per atom above another structure of this formula, one from our own calculations in space group C2/c too but with its atoms arranged differently.", "The ground state's band edges weren't searched for again with spin–orbit coupling, so its gap with that may be too wide."]}, "run_times": {"this_property": ["HSE06 single point with band energies (32 atoms, 12 k-points, bands at 7 k-points, spin-polarised): 83 s on 32 vCPUs (Intel Xeon)."]}}